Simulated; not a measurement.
{"formula": "ScZr6N8", "space_group": "Fm-3m", "property": "relaxed structure and formation energy", "method": {"name": "r²SCAN", "program": "dft", "known_error": "On compounds other than oxides and halides in our tests, it missed measured formation enthalpies by 0.06 eV per atom and volumes by 1.6% on average. Its competing phases and elements may have used any of our builds. Put on one zero, their energies agreed within 0.13 meV per atom in nine of ten, but about one magnetic run in fifty ended in another state."}, "notes": ["A learned potential took the relaxation's first steps, and DFT finished it. No distortion of lower symmetry was looked for, except any that an order of spins or orbitals brings, so the crystal may be unstable against one.", "The hull is built from a list of measured and predicted phases of these elements, in the same method. Most of those were relaxed by a learned potential and then loosely by DFT, which in a few left the potential's cell as it was.", "In our tests the cohesive energies of 22 transition metals missed by 0.4 eV per atom on average, and a compound carries its elements' errors in proportion.", "The states at the Fermi level are averaged over about 0.1 eV.", "A label such as N1 counts that element's sites, in the structure's order.", "The formation energy is relative to hcp Sc (ferromagnetic in r²SCAN, unlike the real metal; the moments lower that metal by about 40 meV per Sc atom), ω-Zr (lower in r²SCAN than its usual form) and N₂ molecules.", "Our list of phases has no other structure of this formula, so none was compared."], "structure": {"cell": {"a": 9.078}, "sites": [["Sc", "4a", 0, 0, 0], ["Zr", "24d", 0, 0.25, 0.25], ["N", "8c", 0.25, 0.25, 0.25], ["N", "24e", 0.2407, 0, 0]], "relaxed_in": "r²SCAN", "before_relaxation": {"source": "a calculated one from the Alexandria database", "space_group": "Fm-3m", "cell": {"a": 9.137}, "sites": [["Sc", "4a", 0, 0, 0], ["Zr", "24d", 0, 0.25, 0.25], ["N", "8c", 0.25, 0.25, 0.25], ["N", "24e", 0.241, 0, 0]]}}, "values": {"formation_energy_eV_per_atom": -1.9, "energy_above_hull_meV_per_atom": 28, "cohesive_energy_eV_per_atom": 7.0, "band_gap_eV": 0.0, "states_at_fermi_level_per_eV_per_atom": 0.16, "unenhanced_sommerfeld_coefficient_mJ_per_K2_per_mol_of_atoms": 0.37, "density_g_per_cm3": 6.25, "volume_Å3_per_atom": 12.47, "magnetic_order": "none", "dimensions_of_bonding": 3, "is_polar": false, "nearest_neighbours_Å": {"Sc–N": 2.19, "Zr–N": 2.27}, "neighbours": {"Sc": "6 N at 2.19 Å and 12 Zr at 3.21 Å [ScN₆ octahedron]", "Zr": "6 N at 2.27 Å, 2 Sc at 3.21 Å and 8 Zr at 3.21 Å [ZrN₆ octahedron, angles 86 to 94°]", "N1": "6 Zr at 2.27 Å", "N2": "1 Sc at 2.19 Å and 4 Zr at 2.27 Å"}, "lowest_mixture_of_other_formulas": [{"formula": "Zr4N5", "space_group": "C2/m", "share_of_atoms": 0.6, "formation_energy_eV_per_atom": -1.844, "structure_is_from": "OQMD"}, {"formula": "ScZrN2", "space_group": "P4/mmm", "share_of_atoms": 0.267, "formation_energy_eV_per_atom": -2.106, "structure_is_from": "OQMD"}, {"formula": "ZrN", "space_group": "P6_3/mmc", "share_of_atoms": 0.133, "formation_energy_eV_per_atom": -1.953, "structure_is_from": "our own calculations"}], "energy_above_that_mixture_meV_per_atom": 28}, "notes_on_the_results": {"notes": ["Through its 6 N, Sc shares edges with 12 Zr. Through its 6 N, Zr shares edges with 2 Sc and 8 Zr, and corners with 6 Zr (Zr–N–Zr 176 to 180°).", "The ZrN in the mixture lies 16 meV per atom below a measured form, which is in space group Fm-3m (COD 1538058).", "No lower state came from starting with parallel spins."]}, "run_times": {"relaxation_and_ground_state": ["The learned potential PET-MAD, first guess at the structure, which DFT may not use (15 atoms): 10 s on 4 vCPUs (Intel Xeon).", "r²SCAN single point, 5 runs (15 atoms): from 6 s (4×4×4 k-mesh, spin-polarised) to 11 s (8×8×8 k-mesh) on 4 vCPUs, summing to 38 s.", "r²SCAN relaxation (15 atoms, 6×6×6 k-mesh, 4 steps): 25 s on 4 vCPUs (Intel Xeon Platinum 8259CL).", "r²SCAN single point with band energies (15 atoms, 6×6×6 k-mesh, bands at 51 k-points): 16 s on 4 vCPUs (Intel Xeon 6975P-C).", "Together these used 5.9 vCPU-minutes."]}}